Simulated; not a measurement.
{"property": "capture of carriers at a defect's level", "host": "Hf₀.₅Zr₀.₅O₂ in hafnia's polar orthorhombic form, with Hf and Zr in alternate (001) planes", "formula": "HfZrO4", "space_group": "Pc", "defect": "an interstitial H next to an interstitial O", "symbol": "H_i–O_i", "level": "(-2/-3)", "method": "Every value is calculated by DFT, and not measured, in our plane-wave PAW DFT code. Each is under its method's name: the screened hybrid HSE06; DD-r²SCAN, which is r²SCAN with a share of 1/ε∞ = 0.205 of unscreened exact exchange; the middle-range hybrid HISS; or plain r²SCAN, whose gap is too narrow. The cell has 144 sites, on r²SCAN's lattice, with one mean-value k-point and smooth cutoffs centred on 510 eV (HSE06 and HISS) and 540 eV (DD-r²SCAN and r²SCAN). Each charge's start came from a search of many sites, shapes and spins in r²SCAN and HSE06, on an earlier build, or from further HSE06 relaxations that bettered it. HSE06 relaxed those starts. To find two states that a downhill path joins, one charge's structure is then given the other charge and relaxed. Each method relaxed both states at those spins, and followed each along the line through the minima, with closed shells kept unpolarised. Lower electronic states were searched for at both minima's structures, and not at the other points. The points take a looser SCF tolerance than the default, which moved a test's energy by under 0.2 meV. Where the carrier leaves its orbital on the defect, the difference of the two curves is extended as a straight line. Levels have Kumagai and Oba's correction (Phys. Rev. B 89, 195205), and count from that method's own band edges. The ions beyond the cell are added, as a second vibration that a point charge displaces, to the relaxation energies, Huang–Rhys factors, light, barriers and cross-sections. Cross-sections follow Alkauskas, Yan and Van de Walle (Phys. Rev. B 90, 075202), on each method's anharmonic curves. All take HSE06's electron–phonon coupling with the bands within 26 meV of the edge, uncorrected for the cell's charge, and a point charge's Sommerfeld factor at HSE06's harmonic mean mass. That analysis is by our own code. There is no spin–orbit coupling, dispersion term, vibrational entropy or narrowing of the gap by vibrations.", "lab_check": {"result": "This kind missed most of the marks that were set before it was compared with measurements. Only its levels passed. The figures are HSE06's, mostly for Si, Ge and GaN, and no gate oxide or silicon nitride was checked.", "levels": "Passed in HSE06 and DD-r²SCAN, and missed in the other two. 55 of 57 were found, and missed by 0.13 eV on average (10% of the gap), and by up to 0.67. DD-r²SCAN's missed by 0.13, HISS's by 0.18 and r²SCAN's by 0.28. Differences within a host missed by 0.14 eV, which is 90% of their mean size, though those over 0.2 eV had the right sign in 93% of pairs. The only three in oxides (Ga₂O₃ and ZnO) were all about 0.4 eV too shallow (34 to 71% of their depth). HSE06's gaps of GaN and AlN are 8% too narrow, and the other hybrids' 5 to 16% too wide. Oxides' gaps may be further off.", "relaxation_energies": "Missed. 20 were too large by 0.17 eV on average (53% of the measured mean), as an offset and not a factor, and the other hybrids' were larger still. In GaN about 0.07 eV of that comes from how the measured ones are defined. Changes within a host were good to 28%, and those over 0.1 eV had the right sign in 96% of pairs. Ten phonon energies were 37% too low, largely as they leave out the ions beyond the cell.", "light": "Missed. All 16 energies were too low, by 0.45 eV on average (17%; DD-r²SCAN's missed by 12% and HISS's by 11%) and by up to 1.3 in ZnO, though changes over 0.2 eV within a host all had the right sign. Ten widths in GaN were within 11% on average, but their order was unreliable.", "cross_sections": "Missed badly. 30 of 44 got a value. The 16 that release under three times their relaxation energy were off by a median factor of 10, and by up to 10⁵. The other 14 were off by a median factor of about 6,000, and by up to 10¹⁰ or more, nearly all too low, as were all 7 at attractive centres.", "barriers": "Missed. The cross-sections' own had a value for only 11, which missed by 0.02 eV on average, or as much as their size. Of the 16 classical barriers on the curves, 8 were under 0.1 eV, and the rest were 0.12 to 2.3 eV. So a high barrier or a small cross-section here doesn't show that the real capture is slow."}, "known_error": "A random sample, of 69 levels of 25 defects, was repeated in HSE06 in a cell about twice as large, at one k-point. In gaps over 2 eV the levels moved by 0.3% of the gap on average, the relaxation energies by 1.5% of their mean and the barriers by 5% of theirs. In narrower gaps those were 1.3%, 7% and 27%, the last mostly in a few cases. Cross-sections typically moved under twofold, but at worst by over 10⁵ (in Ge). By the later, fuller set of those repeats, about one in nine distances between the minima, and one in seven Huang–Rhys factors, moved by 10% or more. Searching 26 crossings in all coordinates changed their barriers by about 20% of their mean, and lowered 5 by over 0.1 eV. In a small cell, VASP's HSE06 repeated 172 sums of the two relaxation energies to 0.3% of their mean in the wider gaps, and to 0.5% in the narrower. In one more it ended in another electronic state, and was 55% higher. A barrier that rests on an extended curve is rough. Searching 61 defects again, with three times the random moves, found a lower state at 7 of their 183 stable charges (4%).", "definitions": "Q is the mass-weighted distance along the straight line from the higher charge's minimum (x = 0) to the lower's (x = 1). A charge's relaxation energy is its energy at the other's structure above its own minimum. Its phonon energy is from the cell's curvature along Q about that minimum, and its Huang–Rhys factor counts the phonons in its relaxation. A barrier on the curves is the least classical energy at which the two states meet, with the carrier at its band's edge. Tunnelling or a crossing off the line can make a real activation energy far lower, and a repulsive centre's field adds to it. Marcus's is (released − λ)²/4λ, for the mean relaxation energy λ, where the two are within twofold. A capture is inverted if it releases more than the final charge's relaxation energy. Light's energies are vertical ones, between the level and that band's edge. They're given where they lie in the gap and both charges keep the carrier on the defect, and don't show that it glows. A width is at half height, for a Gaussian. It takes one vibration along the line for all those in the cell, and so is narrower than they would give wherever soft and stiff ones both take part. A cross-section is for direct capture by many phonons alone, into one final structure, and is the coefficient over √(3kT/m), with the density-of-states mass. It leaves out capture through excited or hydrogen-like states, other vibrations, Auger capture and light, so a real one can be far larger. The carrier is taken to be in its band, though many oxides trap holes by themselves. A host's atom between the sites, with an empty site beside it, has sometimes just swung aside by about 1 Å, with its bonds whole. A small v is a vacancy.", "notes_with_values_in_HSE06_unless_they_name_another_method": ["In this host HSE06 traps a hole with no defect, about 0.35 eV from its band's edge. So a defect binds one only by as much as its level is deeper than that.", "Some of these results are doubtful; see the notes after them."], "band_gap_eV": {"HSE06": 5.62, "DD-r²SCAN": 6.33, "HISS": 6.49, "r²SCAN": 4.47}, "level_above_valence_band_eV": {"HSE06": 5.67, "DD-r²SCAN": 6.16, "HISS": 6.55, "r²SCAN": 4.8}, "distance_between_the_minima_u½Å": {"HSE06": 3.29, "DD-r²SCAN": 3.46, "HISS": 3.74, "r²SCAN": 2.79}, "longest_move_of_an_atom_Å": {"HSE06": 0.27, "DD-r²SCAN": 0.28, "HISS": 0.31, "r²SCAN": 0.23}, "part_of_each_relaxation_energy_from_ions_beyond_the_cell_eV": 0.29, "states": [{"charge": -2, "net_spin_μB": 1, "structure_in_HSE06": "One O lies between the sites, with 2 Hf at 2.04 to 2.06 Å, 1 Zr at 2.17 Å and 4 O at 2.38 to 2.48 Å. One H lies between the sites, with 1 O at 0.98 Å. One O lies between the sites, with 1 H at 0.98 Å, 1 Hf at 2.13 Å, 2 Zr at 2.26 to 2.32 Å and 5 O at 2.38 to 2.74 Å. A 3-fold site of O is empty, 1.20 Å from the O, 2.13 Å from the H and 1.25 Å from the O.", "relaxation_energy_eV": {"HSE06": 0.97, "DD-r²SCAN": 1.04, "HISS": 1.18, "r²SCAN": 0.72}, "phonon_energy_meV": {"HSE06": 22, "DD-r²SCAN": 22, "HISS": 23, "r²SCAN": 19}, "Huang_Rhys_factor": {"HSE06": 35.0, "DD-r²SCAN": 37.0, "HISS": 41.0, "r²SCAN": 27.0}}, {"charge": -3, "net_spin_μB": 0, "structure_in_HSE06": "One O lies between the sites, with 2 Hf at 2.04 to 2.06 Å, 1 Zr at 2.17 Å and 4 O at 2.38 to 2.48 Å. One H lies between the sites, with 1 O at 0.98 Å. One O lies between the sites, with 1 H at 0.98 Å, 1 Hf at 2.11 Å, 2 Zr at 2.32 to 2.33 Å and 5 O at 2.36 to 2.74 Å. A 3-fold site of O is empty, 1.21 Å from the O, 2.12 Å from the H and 1.24 Å from the O. Of the host's other atoms, these have drawn together: O–Zr from 3.23 to 2.65 Å.", "relaxation_energy_eV": {"HSE06": 0.7, "DD-r²SCAN": 0.78, "HISS": 0.92, "r²SCAN": 0.4}, "phonon_energy_meV": {"HSE06": 23, "DD-r²SCAN": 24, "HISS": 25, "r²SCAN": 19}, "Huang_Rhys_factor": {"HSE06": 21.0, "DD-r²SCAN": 24.0, "HISS": 28.0, "r²SCAN": 9.4}}], "electron_capture": {"reaction": "H_i–O_i(-2) + e⁻ → H_i–O_i(-3)", "centre": "repulsive", "energy_released_eV": {"HSE06": -0.05, "DD-r²SCAN": 0.17, "HISS": -0.06, "r²SCAN": -0.33}, "Marcus's_barrier_eV": {"HSE06": 0.23, "DD-r²SCAN": 0.15, "HISS": 0.29, "r²SCAN": 0.35}, "absorbed_light_that_frees_the_carrier_eV": {"HSE06": 0.92, "DD-r²SCAN": 1.21, "HISS": 1.12, "r²SCAN": 0.39}, "direct_multiphonon_cross_section_at_300_K_cm²": {"HSE06": 6.2e-22, "DD-r²SCAN": 3.1e-20, "HISS": 4.3e-23, "r²SCAN": 2e-24}, "its_range_among_the_hybrids_in_decades": 2.9, "in_HSE06": {"coupling_eV_per_u½Å": 0.035, "coupling_taken_at": "H_i–O_i(-3)", "Sommerfeld_factor_at_300_K": 0.0004, "coefficient_at_300_K_cm³_per_s": 5.4e-15, "cross_section_cm²": {"150 K": "under 1e-24", "450 K": 2.7e-20}, "its_activation_energy_near_300_K_eV": 0.28}}, "hole_capture": {"reaction": "H_i–O_i(-3) + h⁺ → H_i–O_i(-2)", "centre": "attractive", "energy_released_eV": {"HSE06": 5.67, "DD-r²SCAN": 6.16, "HISS": 6.55, "r²SCAN": 4.8}, "barrier_on_the_curves_eV": {"HSE06": "over 2.5", "DD-r²SCAN": "over 2.5", "HISS": "over 2.5", "r²SCAN": "over 2.5"}, "Marcus's_barrier_eV": {"HSE06": "over 2.5", "DD-r²SCAN": "over 2.5", "HISS": "over 2.5", "r²SCAN": "over 2.5"}, "emitted_light_eV": {"HSE06": 4.69, "DD-r²SCAN": 5.12, "HISS": 5.38, "r²SCAN": 4.07}, "its_width_at_0_K_eV": {"HSE06": 0.48, "DD-r²SCAN": 0.49, "HISS": 0.5, "r²SCAN": 0.45}, "doubts_on_the_cross_section": "In HSE06 the capture releases over three times its relaxation energy, where one vibration gives far too little, and other routes usually take over. An attractive centre often captures much faster through its hydrogen-like states.", "direct_multiphonon_cross_section_at_300_K_cm²": {"HSE06": "under 1e-24", "DD-r²SCAN": "under 1e-24", "HISS": "under 1e-24", "r²SCAN": "under 1e-24"}, "in_HSE06": {"coupling_eV_per_u½Å": 0.019, "coupling_taken_at": "H_i–O_i(-3)", "Sommerfeld_factor_at_300_K": 27.0}}, "agreement_between_methods": {"the_level_lies": {"outside the gap": "HSE06, HISS and r²SCAN", "in the gap's upper half": "DD-r²SCAN"}, "the_lower_barrier_on_the_curves_is": {"the electron's": "HSE06, DD-r²SCAN, HISS and r²SCAN"}, "the_electron's_capture_is": {"not inverted": "HSE06, DD-r²SCAN, HISS and r²SCAN"}, "the_hole's_capture_is": {"inverted": "HSE06, DD-r²SCAN, HISS and r²SCAN"}, "range_of_λ_among_the_hybrids_as_percent_of_its_mean": 23}, "atoms_in_HSE06": {"orbital_that_takes_the_carrier": "By Löwdin's projections at x = 0.5 and one k-point, which can make like atoms differ, it has 40% on Zr2 (mostly d), 14% on Hf3 (mostly d) and 11% on Hf4 (mostly d), and 22% on the half of the atoms that is furthest from the defect.", "bonds_and_near_distances_that_change_most_Å_from_-2_to_-3": ["O10–Zr5 3.019 → 2.653", "O12–Hf3 2.233 → 2.339", "Zr4–O11 2.126 → 2.036", "Hf4–O13 2.057 → 2.127", "Zr5–O14 2.144 → 2.212", "O9–Zr2 2.216 → 2.274"], "columns": "atom | place at x = 0, in Å from the defect's middle | move to x = 1, in Å | moments at x = 0 and 1, in μB | Bader charges likewise", "nearest_atoms": ["O1 | 0.01 0.81 1.48 | 0.00 0.01 0.01 | 0.00 0.00 | -1.33 -1.33", "H1 | 0.34 -0.81 -1.29 | 0.01 0.02 0.01 | 0.00 0.00 | 0.60 0.60", "O2 | -0.17 -0.43 -0.54 | 0.00 0.01 0.01 | 0.01 0.00 | -1.33 -1.33", "O3 | 1.37 -0.22 -2.40 | -0.01 0.00 0.00 | 0.01 0.00 | -1.39 -1.39", "Hf1 | 0.78 -1.08 1.25 | -0.01 0.01 0.00 | 0.00 0.00 | 2.76 2.76", "Hf2 | -1.91 1.48 1.21 | 0.01 0.00 0.00 | 0.01 0.00 | 2.75 2.75", "Zr1 | 0.30 1.42 3.54 | 0.00 0.00 0.00 | 0.00 0.00 | 2.72 2.72", "O4 | -0.60 -2.24 -2.74 | -0.01 0.01 0.01 | 0.00 0.00 | -1.40 -1.40", "Zr2 | 0.35 1.49 -1.63 | -0.04 0.03 -0.09 | 0.56 0.00 | 2.32 2.11", "Zr3 | -2.18 -1.20 -1.38 | -0.01 -0.01 0.02 | 0.01 0.00 | 2.73 2.72", "O5 | -1.44 0.48 -2.34 | -0.02 0.01 0.05 | 0.01 0.00 | -1.36 -1.36", "O6 | -1.13 -2.62 -0.33 | 0.00 -0.01 0.01 | 0.00 0.00 | -1.33 -1.33", "O7 | -1.63 0.59 3.23 | 0.00 0.00 0.00 | 0.00 0.00 | -1.35 -1.36", "O8 | 1.27 -0.36 3.19 | 0.00 0.01 0.00 | 0.00 0.00 | -1.35 -1.35", "O9 | 1.79 2.44 -0.24 | 0.00 0.00 -0.01 | 0.01 0.00 | -1.40 -1.40", "O10 | -0.22 0.33 -4.89 | -0.11 -0.15 -0.20 | 0.02 0.00 | -1.39 -1.40", "O11 | -0.76 3.00 -2.74 | -0.07 0.13 0.06 | 0.04 0.00 | -1.41 -1.41", "Hf3 | -1.90 1.45 -4.03 | 0.10 0.02 0.04 | 0.06 0.00 | 2.74 2.53", "Zr4 | -2.27 3.79 -1.46 | -0.04 0.01 0.01 | 0.03 0.00 | 2.73 2.70", "O12 | -3.48 2.42 -5.27 | 0.00 0.02 -0.02 | 0.00 0.00 | -1.39 -1.39", "Hf4 | 0.72 3.77 -4.02 | -0.02 -0.10 0.02 | 0.05 0.00 | 2.75 2.62", "Zr5 | -2.23 -1.22 -6.53 | 0.05 0.07 0.07 | 0.01 0.00 | 2.73 2.72", "O13 | -0.18 5.47 -4.74 | -0.01 -0.02 0.00 | 0.00 0.00 | -1.39 -1.39", "O14 | -3.26 -2.60 -7.79 | 0.03 0.03 0.03 | 0.00 0.00 | -1.39 -1.40"]}, "curves_in_HSE06": {"columns": "x | Q in u½Å | the cell's energy in eV above its own minimum, of H_i–O_i(-2) | of H_i–O_i(-3). Brackets mark a point that the curve leaves out, as one charge's electrons are changing their state there or before it, and a dash one that wasn't obtained.", "points": ["-1.91 | -6.28 | 2.618 | –", "-1.45 | -4.77 | 1.429 | –", "-0.98 | -3.21 | 0.616 | (0.964)", "-0.47 | -1.54 | 0.137 | (0.607)", "0.00 | 0.00 | 0.000 | 0.411", "0.25 | 0.82 | 0.040 | 0.277", "0.50 | 1.64 | 0.163 | 0.142", "0.75 | 2.47 | 0.376 | 0.040", "1.00 | 3.29 | 0.689 | 0.000", "1.48 | 4.88 | 1.615 | 0.186", "1.85 | 6.07 | 2.640 | 0.630", "2.22 | 7.30 | 4.035 | 1.429", "2.59 | 8.51 | 5.812 | 2.635"]}, "host_crystal": {"primitive_cell_Å": ["0.0000 5.0511 0.0000", "-0.0077 0.0000 5.0781", "5.2654 0.0000 -0.0080"], "supercell_matrix": [[-2, 1, -1], [1, -2, -1], [-1, -2, 1]], "nearest_image_Å": 12.5, "means_over_directions_in_r²SCAN": {"optical_permittivity": 4.88, "static_permittivity": 23.6, "mean_longitudinal_optical_phonon_meV": 83}, "masses_of_one_band_and_valley_in_HSE06": {"electron": {"density_of_states": 1.8, "harmonic_mean": 1.8}, "hole": {"density_of_states": 2.5, "harmonic_mean": 1.7}}}, "notes_on_the_results": {"notes_with_values_in_HSE06_unless_they_name_another_method": ["H_i–O_i(-2) is never the lowest charge (a negative U), by at least 1.18 eV: -1 and -3 are equal at 4.21 eV from the valence band's edge.", "This H_i–O_i(-3) lies 2.63 eV above the lowest that was found at that charge, and so is metastable. The level between the two charges' lowest states is at 3.04 eV from the valence band's edge.", "At the other charge's structure H_i–O_i(-3) has a lower electronic state than the one whose values are given: by 0.23 eV in HSE06 (net spin 0 μB), 0.32 eV in DD-r²SCAN (net spin 0 μB), 0.44 eV in HISS (net spin 0 μB) and 0.14 eV in r²SCAN (net spin 0 μB).", "In HSE06, HISS and r²SCAN the level lies outside the gap, so one of the two charges would give up its carrier to a band.", "With no defect, this host traps electrons in HSE06, and this level is little deeper than that, if at all. "]}, "run_times": ["HSE06 relaxation and search for lower electronic states in our DFT code, 4 runs (146 atoms): 28 to 51 s each on one H100.", "HSE06 in our DFT code: both charges' relaxations, the points of both curves, and the searches for lower electronic states (146 atoms): 228 s on one H100.", "HSE06 relaxation of the perfect supercell, and band edges in the primitive cell, in our DFT code (144 atoms): 24 s on one H200.", "HSE06 electron–phonon couplings with the band edges in our DFT code (146 atoms): 63 s on one H100.", "DD-r²SCAN in our DFT code: both charges' relaxations, the points of both curves, and the searches for lower electronic states (146 atoms): 275 s on one H100.", "DD-r²SCAN relaxation of the perfect supercell, and band edges in the primitive cell, in our DFT code (144 atoms): 24 s on one H200.", "HISS in our DFT code: both charges' relaxations, the points of both curves, and the searches for lower electronic states (146 atoms): 298 s on one H100.", "HISS relaxation of the perfect supercell, and band edges in the primitive cell, in our DFT code (144 atoms): 34 s on one H200.", "r²SCAN in our DFT code: both charges' relaxations, the points of both curves, and the searches for lower electronic states (146 atoms): 1,459 s on 32 vCPUs (AMD EPYC 9755).", "r²SCAN relaxation of the perfect supercell, and band edges in the primitive cell, in our DFT code (144 atoms): 17 s on 32 vCPUs (AMD EPYC)."]}